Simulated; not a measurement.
{"subject": "A step of wet etching: the Si–H bond of Si(SiH₃)₂(OH)–H, attacked in water by F⁻ with NH₄⁺, with 3 further water molecules", "context": "The cluster is a free molecule that stands for one site of silicon, with no lattice to hold it. The etchant is met in ammonium fluoride. Clusters and etchants are crossed systematically, so this needn't be a workable etch, and one step's rate isn't a film's etch rate.", "cluster_smiles": "O[Si:1]([SiH3])([SiH3])[H:2]", "etchant_smiles": "[F-:3].[NH4+]", "numbered_atoms": "1 is the centre, 2 leaves it, and 3 or an atom like it attacks. Protons on N, O, S and halogens are free to move, so the names are of the starting forms.", "total_charge": 0, "method": {"search": "A learned potential (OrbMol-v2), with a correction for the solvent that we fitted to DFT, searched at random for the complexes, intermediates and saddles, with protons passing directly or by way of the other molecules. It kept only paths on which the named etchant breaks the named bond, though a water may bind the centre too, and which leave the cluster's other bonds whole. So an attack by another of the molecules, on another bond or on a capping group may be faster. Most of that search ran on a quicker network that we taught to copy the potential, which then refined the lowest. All structures are closed shells, so no path by way of radicals, or of the solid's own electrons and holes, was searched.", "structures_and_vibrations": "B3LYP-D4 in PySCF, in a C-PCM continuum of water with SMD's radii (but at least 2 Å for metals), then converged the lowest candidates, followed each saddle downhill to both its ends by relaxations in short steps, and gave the vibrations, by differences of its forces. Its basis is def2-SVP on H to F, and def2-TZVP on heavier atoms without the main groups' f functions, with diffuse functions on N, chalcogens and halogens. Every structure, vibration and energy here is from DFT or beyond. ", "energies": "Final energies are single points by PySCF, in the def2-TZVPD basis with density fitting, in SMD's continuum of water at 25 °C, with SMD18's radii for Br and I and at least 2 Å for each metal. Elements past Kr have def2's scalar-relativistic core potentials, and there is no other relativity, no spin–orbit coupling and no counterpoise correction. The second continuum is C-PCM, with 1.2 times the van der Waals radii (1.32 Å for H, and at least 2.4 Å for metals) and no surface tensions. The values in a vacuum are on the same structures. There most ions with two or more negative charges don't bind their last electrons, which only the basis holds in. CCSD(T) is a composite estimate of its basis limit in a vacuum, with ωB97M-V's solvation energy added: Hartree–Fock in quadruple zeta, MP2's correlation extrapolated from triple and quadruple zeta (both by PySCF), and Psi4's DLPNO-CCSD(T) less its local MP2 in triple zeta, with its normal cut-offs, but for a tight one on pairs and looser ones on triples. The bases are jun-cc-pV(n+d)Z for H, B to F and Al to Cl, cc-pwCVnZ for the d block, and aug-cc-pwCVnZ less its highest diffuse shell for the heavier p block, with core potentials from Cu on. The d block's outer cores and the heavier p block's d shells are correlated, and other cores are frozen. On 14 small reactions of ours, the local approximation was 0.014 eV (0.6% of their mean size) from canonical CCSD(T) on average, and at most 0.04 eV (3%), and bound every complex a little too weakly.", "charges_and_bond_orders": "Charges, Wiberg's bond orders (both in intrinsic atomic orbitals) and frontier levels are ωB97M-V's in SMD. Atoms are numbered by their lines in that point's own structure, and angles are in degrees.", "free_energies": "A free energy adds to each method's energy the zero-point and thermal terms of a rigid rotor and harmonic oscillator, with Grimme's free-rotor entropy for soft modes, at 1 mol/L. Each state is the lowest arrangement that was found for it, with no symmetry number or entropy of conformers, so values are for one bond. Changes of conformer and of hydrogen bonds, the moves of protons away from an intermediate's centre or within the reactants' and products' complexes, and a metal's uptake of water are all taken to be fast.", "barriers_and_rates": "The barrier is the largest rise in free energy along the path, from the separate reactants, their complex, or any intermediate that is reached before that rise's top. B3LYP-D4, with estimated thermal terms, judges which minima off the path are so reached. But where such a minimum seemed deep enough to raise the barrier, and its way in lay within about 30 kJ/mol of that top, ωB97M-V at 25 °C settles it for all methods. Every method's barrier is along the path that is lowest by ωB97M-V, which needn't be its own lowest. Rates are Eyring's, with no tunnelling or recrossing. The continuum is that of pure water at 25 °C at every temperature, which is a rough stand-in for a hot or concentrated bath, and its own entropy is counted in the energy. Bringing molecules together costs a gas's entropy here, so a barrier from the separate reactants probably grows too fast with temperature, by roughly 15 kJ/mol in 100 K, and these rates give no reliable activation energy."}, "known_errors": "These calculations missed their check against measurements, in every method. On 31 measured rates of molecules in water, ωB97M-V's barriers are 13 kJ/mol (17%) off on average, which is over a hundredfold in rate. It orders 49 of 53 clearly different pairs of molecules' rates rightly, but its differences are about as far off as the measured ones are large. Against 19 etch rates of Si, Ge and their compounds, each taken as one site's barrier, it's 27 kJ/mol (30%) off, and orders only 16 of 21 clear pairs rightly, so it doesn't predict selectivities. Its 22 activation energies are 30 kJ/mol (51%) too low on average. No molecule tested an oxidation, fluoride's attack on Si, or any bond of Si or Ge but Si–O, and nothing tested HfO₂, ZrO₂, a low-k film or any III–V compound but AlN. For Si–Si and Si–H bonds, ωB97M-V's barriers are 4 kJ/mol (5%) off on average against five etch rates of silicon, in baths with no oxidant. In our own tests, three new searches in place of the one, with an earlier and less thorough way of following them up, moved 102 barriers by 4 kJ/mol (6%) on average, 13 of them by over 10, and by at most 26. Converging and vibrating the structures again in a triple-zeta basis on every atom moved 21 smaller cases' barriers by 1.2 kJ/mol (1.4%) on average, and by at most 4. The forces leave out the grid's response. Adding it, on a finer grid, moved 34 structures' free energies by 0.3 kJ/mol on average (0.4% of a typical barrier), and by at most 3.", "separate_reactants": {"about": "The zero of every level is the cluster alone at 1 mol/L, and the etchant together with its waters at 1 mol/L, each in the continuum. That leaves out the coming together of F⁻ and NH₄⁺ from a dilute bath, whose free energy is −6 kJ/mol by ωB97M-V at 1 mol/L, from three waters round each. The etchant's waters are arranged as in a further search, for forms with fewer hydrogen bonds, whose softer vibrations lower the free energy. ", "cluster": {"centre": "Si2", "centre's_charge": 0.7, "centre's_neighbours": [{"atoms": "Si2–H6", "group": "H, which leaves", "length_ang": 1.486, "bond_order": 0.93, "charge": -0.14}, {"atoms": "Si2–O1", "group": "OH", "length_ang": 1.676, "bond_order": 0.74, "charge": -0.91, "hydrogen_bonds_accepted": 0, "angle_from_the_leaving_atom": 104}, {"atoms": "Si2–Si3", "group": "SiH₃", "length_ang": 2.355, "bond_order": 0.96, "charge": 0.35, "angle_from_the_leaving_atom": 110}, {"atoms": "Si2–Si4", "group": "SiH₃", "length_ang": 2.355, "bond_order": 0.96, "charge": 0.35, "angle_from_the_leaving_atom": 109}], "highest_filled_eV": -9.28, "lowest_empty_eV": 0.769}, "etchant_with_its_waters": {"molecules": "F⁻ + NH₄⁺ + 3 H₂O", "highest_filled_eV": -11.274, "imaginary_modes_counted_as_real_per_cm": ["50i", "33i", "23i", "15i"]}}, "mechanism": "associative: the centre takes a new group, and the bond breaks afterwards", "lowest_path_found": [{"point": "the reactants' complex", "molecules": "Si₃H₈O + F⁻ + NH₄⁺ + 3 H₂O", "free_energy_at_25_C_kJ_per_mol": {"ωB97M-V": 29.9, "PBE0-D3(BJ)": 21.9, "r²SCAN-D4": 22.0, "LC-ωPBE-D3(BJ)": 31.1, "CCSD(T)": 35.0, "ωB97M-V in C-PCM": 23.4}, "energy_without_thermal_terms_by_ωB97M-V_kJ_per_mol": -49.2, "centre": "Si2", "centre's_charge": 0.7, "centre's_neighbours": [{"atoms": "Si2–H5", "group": "H, which leaves", "length_ang": 1.49, "bond_order": 0.92, "charge": -0.15}, {"atoms": "Si2–O1", "group": "OH", "length_ang": 1.662, "bond_order": 0.76, "charge": -0.92, "hydrogen_bonds_accepted": 1, "angle_from_the_leaving_atom": 107}, {"atoms": "Si2–Si3", "group": "SiH₃", "length_ang": 2.355, "bond_order": 0.97, "charge": 0.35, "angle_from_the_leaving_atom": 109}, {"atoms": "Si2–Si4", "group": "SiH₃", "length_ang": 2.356, "bond_order": 0.96, "charge": 0.33, "angle_from_the_leaving_atom": 108}]}, {"point": "saddle 1", "what": "Between the two ends of its descents, Si2–F6 forms.", "unstable_mode_per_cm": "38i", "that_mode_mostly_changes": ["Si2–F6"], "free_energy_at_25_C_kJ_per_mol": {"ωB97M-V": 48.9, "PBE0-D3(BJ)": 53.1, "r²SCAN-D4": 49.3, "LC-ωPBE-D3(BJ)": 58.8, "CCSD(T)": 58.1, "ωB97M-V in C-PCM": 41.2}, "energy_without_thermal_terms_by_ωB97M-V_kJ_per_mol": -30.1, "centre": "Si2", "centre's_charge": 0.75, "centre's_neighbours": [{"atoms": "Si2–H5", "group": "H, which leaves", "length_ang": 1.529, "bond_order": 0.83, "charge": -0.25}, {"atoms": "Si2–O1", "group": "OH", "length_ang": 1.709, "bond_order": 0.68, "charge": -0.87, "hydrogen_bonds_accepted": 1, "angle_from_the_leaving_atom": 95}, {"atoms": "Si2–Si3", "group": "SiH₃", "length_ang": 2.349, "bond_order": 0.95, "charge": 0.35, "angle_from_the_leaving_atom": 100}, {"atoms": "Si2–Si4", "group": "SiH₃", "length_ang": 2.349, "bond_order": 0.95, "charge": 0.34, "angle_from_the_leaving_atom": 100}, {"atoms": "Si2–F6", "group": "F", "length_ang": 2.068, "bond_order": 0.21, "charge": -0.65, "hydrogen_bonds_accepted": 2, "angle_from_the_leaving_atom": 176}]}, {"point": "intermediate 1", "what": "an adduct", "molecules": "Si₃H₈OF⁻ + NH₄⁺ + 3 H₂O", "free_energy_at_25_C_kJ_per_mol": {"ωB97M-V": 41.8, "PBE0-D3(BJ)": 47.1, "r²SCAN-D4": 44.8, "LC-ωPBE-D3(BJ)": 46.9, "CCSD(T)": 53.7, "ωB97M-V in C-PCM": 39.0}, "energy_without_thermal_terms_by_ωB97M-V_kJ_per_mol": -33.7, "centre": "Si2", "centre's_charge": 0.69, "centre's_neighbours": [{"atoms": "Si2–H5", "group": "H, which leaves", "length_ang": 1.478, "bond_order": 0.92, "charge": -0.15}, {"atoms": "Si2–O1", "group": "OH", "length_ang": 1.741, "bond_order": 0.61, "charge": -0.9, "hydrogen_bonds_accepted": 1, "angle_from_the_leaving_atom": 95}, {"atoms": "Si2–Si3", "group": "SiH₃", "length_ang": 2.342, "bond_order": 0.96, "charge": 0.38, "angle_from_the_leaving_atom": 116}, {"atoms": "Si2–Si4", "group": "SiH₃", "length_ang": 2.345, "bond_order": 0.96, "charge": 0.34, "angle_from_the_leaving_atom": 117}, {"atoms": "Si2–F6", "group": "F", "length_ang": 2.256, "bond_order": 0.17, "charge": -0.66, "hydrogen_bonds_accepted": 2, "angle_from_the_leaving_atom": 79}]}, {"point": "saddle 2", "what": "Between the two ends of its descents, Si2–H5 breaks and H19 moves from N7 to H5.", "unstable_mode_per_cm": "916i", "that_mode_mostly_changes": ["N7–H19", "H5–H19"], "free_energy_at_25_C_kJ_per_mol": {"ωB97M-V": 82.8, "PBE0-D3(BJ)": 73.5, "r²SCAN-D4": 63.0, "LC-ωPBE-D3(BJ)": 91.6, "CCSD(T)": 92.2, "ωB97M-V in C-PCM": 72.0}, "energy_without_thermal_terms_by_ωB97M-V_kJ_per_mol": 18.2, "centre": "Si2", "centre's_charge": 1.03, "centre's_neighbours": [{"atoms": "Si2–H5", "group": "H₂, which leaves", "length_ang": 1.953, "bond_order": 0.24, "charge": -0.28}, {"atoms": "Si2–O1", "group": "OH", "length_ang": 1.67, "bond_order": 0.73, "charge": -0.89, "hydrogen_bonds_accepted": 1, "angle_from_the_leaving_atom": 88}, {"atoms": "Si2–Si3", "group": "SiH₃", "length_ang": 2.343, "bond_order": 0.93, "charge": 0.32, "angle_from_the_leaving_atom": 78}, {"atoms": "Si2–Si4", "group": "SiH₃", "length_ang": 2.341, "bond_order": 0.93, "charge": 0.34, "angle_from_the_leaving_atom": 75}, {"atoms": "Si2–F6", "group": "F", "length_ang": 1.686, "bond_order": 0.5, "charge": -0.64, "hydrogen_bonds_accepted": 0, "angle_from_the_leaving_atom": 177}], "other_changing_bonds": [{"atoms": "H5–H19", "length_ang": 0.992, "bond_order": 0.46}, {"atoms": "N7–H19", "length_ang": 1.359, "bond_order": 0.4}]}, {"point": "the products' complex", "molecules": "Si₃H₆OF⁻ + NH₄⁺ + H₂ + 3 H₂O", "free_energy_at_25_C_kJ_per_mol": {"ωB97M-V": -36.4, "PBE0-D3(BJ)": -32.8, "r²SCAN-D4": -44.9, "LC-ωPBE-D3(BJ)": -28.4, "CCSD(T)": -36.6, "ωB97M-V in C-PCM": -46.6}, "energy_without_thermal_terms_by_ωB97M-V_kJ_per_mol": -80.9, "centre": "Si2", "centre's_charge": 1.13, "centre's_neighbours": [{"atoms": "Si2–H5", "group": "H₂, which leaves", "length_ang": 3.548, "bond_order": 0, "charge": -0.01}, {"atoms": "Si2–O1", "group": "O", "length_ang": 1.598, "bond_order": 0.95, "charge": -1.03, "hydrogen_bonds_accepted": 3}, {"atoms": "Si2–Si3", "group": "SiH₃", "length_ang": 2.365, "bond_order": 0.91, "charge": 0.29}, {"atoms": "Si2–Si4", "group": "SiH₃", "length_ang": 2.366, "bond_order": 0.91, "charge": 0.29}, {"atoms": "Si2–F6", "group": "F", "length_ang": 1.658, "bond_order": 0.56, "charge": -0.61, "hydrogen_bonds_accepted": 0}], "imaginary_modes_counted_as_real_per_cm": ["36i"]}], "barrier": {"at_25_C_kJ_per_mol": {"ωB97M-V": 82.8, "PBE0-D3(BJ)": 73.5, "r²SCAN-D4": 63.0, "LC-ωPBE-D3(BJ)": 91.6, "CCSD(T)": 92.2, "ωB97M-V in C-PCM": 72.0}, "range_over_the_methods_kJ_per_mol": 29.2, "that_range_as_percent_of_ωB97M-V's_barrier": 35, "by_ωB97M-V_it_runs": "from the separate reactants to saddle 2", "its_parts_by_ωB97M-V_kJ_per_mol": {"energy_in_a_vacuum": -90.2, "the_continuum": 108.4, "zero_point_energy": -0.2, "thermal_enthalpy": -6.2, "minus_T_times_entropy": 71.1}, "the_same_rise_by_the_structures'_B3LYP-D4_kJ_per_mol": 91.3}, "rates": [{"celsius": 25, "barrier_by_ωB97M-V_kJ_per_mol": 82.8, "log10_of_the_rate_per_second_with_1_mol_per_L_of_etchant_with_its_parts_together": {"ωB97M-V": -1.7, "PBE0-D3(BJ)": -0.1, "r²SCAN-D4": 1.8, "LC-ωPBE-D3(BJ)": -3.3, "CCSD(T)": -3.4, "ωB97M-V in C-PCM": 0.2}}, {"celsius": 80, "barrier_by_ωB97M-V_kJ_per_mol": 94.9, "log10_of_the_rate_per_second_with_1_mol_per_L_of_etchant_with_its_parts_together": {"ωB97M-V": -1.2, "PBE0-D3(BJ)": 0.2, "r²SCAN-D4": 1.8, "LC-ωPBE-D3(BJ)": -2.5, "CCSD(T)": -2.5, "ωB97M-V in C-PCM": 0.4}}], "net_reaction": {"about": "That bond's reaction with the neutral reagent, between separate molecules in the continuum with no explicit water, each at 1 mol/L but for water, which is pure. Against eight measured equilibria, ωB97M-V's net reactions are 28 kJ/mol (109%) too favourable for the four in which HF replaces a borate's OH, and 6 (47%) off on average for the rest. Against the NBS tables (Wagman et al., J. Phys. Chem. Ref. Data 11, Suppl. 2, 1982), ωB97M-V in SMD hydrates a lone HF 14 kJ/mol (43%) too weakly, and a water 4 kJ/mol (16%) too strongly, which by itself makes the side with HF too high.", "smiles": "F + O[SiH]([SiH3])[SiH3] >> O[Si](F)([SiH3])[SiH3] + [H][H]", "free_energy_at_25_C_kJ_per_mol": {"ωB97M-V": -107.1, "PBE0-D3(BJ)": -96.2, "r²SCAN-D4": -111.8, "LC-ωPBE-D3(BJ)": -101.3, "CCSD(T)": -104.6, "ωB97M-V in C-PCM": -111.8}, "energy_without_thermal_terms_by_ωB97M-V_kJ_per_mol": -104.1}, "starts_in_the_search": 9984, "series": ["Si–H, with OH or SiH₃ on the centre, in which what changes is the number of SiH₃ groups on the centre", "M(OH)–H with two M′H₃ groups, in which what changes is the elements M and M′", "Si(SiH₃)(OH)R–H, in which what changes is the group R on the centre", "Si(SiH₃)₂(OH)–H with each etchant"], "structures_ang": {"the separate cluster": ["O -0.884 -1.201 -1.616", "Si -0.354 0.138 -0.758", "Si -1.498 0.364 1.288", "Si 1.972 0.069 -0.392", "H -0.777 -2.074 -1.207", "H -0.682 1.289 -1.640", "H -1.045 1.600 1.982", "H -2.969 0.446 1.080", "H -1.213 -0.800 2.169", "H 2.719 -0.046 -1.674", "H 2.406 1.311 0.303", "H 2.326 -1.096 0.463"], "the reactants' complex": ["O 1.333 -0.046 1.132", "Si 0.776 1.472 1.512", "Si 1.398 3.042 -0.130", "Si -1.567 1.503 1.751", "H 1.380 1.856 2.819", "F 1.700 -0.607 -1.292", "N -0.784 -0.132 -2.060", "O 1.351 -3.186 -1.008", "O -0.104 -2.450 1.249", "O -2.251 -1.775 -0.294", "H 1.513 -0.256 0.155", "H 1.007 4.409 0.310", "H 2.865 3.028 -0.382", "H 0.701 2.750 -1.411", "H -2.046 0.389 2.614", "H -2.236 1.383 0.427", "H -1.993 2.790 2.367", "H -0.950 -0.398 -3.036", "H 0.232 -0.301 -1.803", "H -1.398 -0.701 -1.429", "H -1.007 0.862 -1.946", "H 1.560 -2.225 -1.162", "H 2.208 -3.613 -0.859", "H 0.413 -2.859 0.516", "H 0.349 -1.587 1.377", "H -1.529 -2.021 0.342", "H -2.922 -1.327 0.242"], "saddle 1": ["O -0.800 -1.492 -0.531", "Si -1.346 -1.057 1.028", "Si 0.028 -1.502 2.881", "Si -2.814 0.768 1.213", "H -2.347 -2.206 1.149", "F 0.051 0.443 0.750", "N 0.019 0.336 -2.480", "O 2.792 -0.283 -2.490", "O -0.079 2.630 -0.729", "O 2.599 -0.010 0.214", "H -1.254 -2.277 -0.873", "H 1.390 -1.917 2.435", "H -0.492 -2.600 3.749", "H 0.202 -0.309 3.756", "H -2.993 1.422 -0.116", "H -2.327 1.817 2.151", "H -4.174 0.368 1.679", "H -0.064 1.280 -2.055", "H 1.029 0.134 -2.649", "H -0.348 -0.365 -1.795", "H -0.507 0.292 -3.358", "H 3.389 0.407 -2.815", "H 2.802 -0.191 -1.502", "H -0.010 1.891 -0.075", "H 0.767 3.098 -0.670", "H 2.848 -0.805 0.709", "H 1.640 0.131 0.423"], "intermediate 1": ["O 1.604 1.749 -1.107", "Si 1.103 0.600 0.101", "Si 2.977 0.227 1.456", "Si 0.388 -1.252 -1.147", "H 0.051 1.462 0.680", "F 0.254 -0.760 1.688", "N -2.888 1.074 -0.861", "O 0.811 -3.241 2.314", "O -0.790 2.262 -2.352", "O -2.245 -0.061 1.620", "H 2.316 1.468 -1.702", "H 2.745 0.696 2.850", "H 3.315 -1.221 1.515", "H 4.192 0.936 0.954", "H 0.693 -1.100 -2.601", "H -1.082 -1.463 -1.039", "H 1.055 -2.503 -0.696", "H -3.299 0.341 -1.449", "H -2.072 1.497 -1.366", "H -3.596 1.798 -0.698", "H -2.601 0.652 0.060", "H 0.613 -2.301 2.060", "H 1.178 -3.633 1.508", "H 0.123 2.129 -1.994", "H -0.772 1.866 -3.237", "H -2.777 -0.856 1.770", "H -1.295 -0.366 1.672"], "saddle 2": ["O 0.751 1.424 -0.088", "Si -0.203 1.181 -1.437", "Si -2.403 0.474 -1.051", "Si 0.882 0.428 -3.371", "H 0.025 -0.740 -1.171", "F -0.441 2.820 -1.757", "N -0.329 -2.335 0.520", "O 2.303 -0.472 1.064", "O 0.339 -0.698 2.973", "O -0.604 1.783 2.285", "H 1.318 0.681 0.248", "H -2.764 -0.558 -2.062", "H -3.426 1.557 -1.128", "H -2.524 -0.153 0.293", "H 2.203 -0.163 -3.021", "H 0.056 -0.638 -4.003", "H 1.127 1.478 -4.403", "H -0.223 -1.891 1.442", "H -0.120 -1.413 -0.456", "H -1.269 -2.729 0.439", "H 0.352 -3.094 0.437", "H 0.501 -0.807 3.922", "H -0.037 0.211 2.863", "H 1.728 -0.599 1.858", "H 3.110 -0.053 1.397", "H -0.117 1.779 1.426", "H -0.237 2.529 2.782"], "the products' complex": ["O -0.395 -0.002 -0.160", "Si 0.135 0.572 -1.554", "Si 1.971 -0.658 -2.397", "Si -1.600 0.824 -3.142", "H 2.271 0.692 1.276", "F 0.721 2.108 -1.343", "N -0.546 1.349 2.167", "O 0.505 -0.820 3.675", "O 0.744 -1.968 1.209", "O -2.978 -0.636 0.175", "H 2.855 1.134 1.483", "H 2.539 -0.036 -3.626", "H 1.538 -2.040 -2.748", "H 3.060 -0.764 -1.387", "H -1.093 1.382 -4.427", "H -2.667 1.733 -2.638", "H -2.223 -0.495 -3.439", "H -0.503 0.896 1.203", "H -0.210 0.646 2.862", "H 0.350 -1.235 0.650", "H 0.616 -1.322 2.826", "H 0.056 2.178 2.195", "H -0.138 -1.330 4.189", "H -1.507 1.626 2.387", "H 1.674 -2.018 0.942", "H -2.017 -0.424 0.025", "H -3.157 -1.390 -0.405"]}, "run_times": ["search by a learned potential (OrbMol-v2) plus a model of solvation (27 atoms): 789 s on 32 vCPUs (Intel Xeon).", "convergence of saddles, with the descents to their ends, by B3LYP-D4 in C-PCM water, in PySCF, 2 runs (27 atoms): 633 to 1,094 s each on 8 vCPUs (AMD EPYC).", "relaxation of the lowest candidates by B3LYP-D4 in C-PCM water, in PySCF, 3 runs (27 atoms): 455 to 569 s each on 8 vCPUs (AMD EPYC, Intel Xeon).", "vibrations by B3LYP-D4 in C-PCM water, in PySCF, 5 runs (27 atoms): 560 to 844 s each on 16 vCPUs (AMD EPYC, Intel Xeon).", "search by a learned potential (OrbMol-v2) plus a model of solvation, 3 runs (12 to 15 atoms): 17 to 397 s each on 16 vCPUs (AMD EPYC, Intel Xeon).", "relaxation of the lowest candidates by B3LYP-D4 in C-PCM water, in PySCF, 5 runs (2 to 15 atoms): 12 to 152 s each on 4 vCPUs (AMD EPYC).", "vibrations by B3LYP-D4 in C-PCM water, in PySCF, 5 runs (2 to 15 atoms): 4 to 250 s each on 4 vCPUs (AMD EPYC).", "search by a learned potential (OrbMol-v2) plus a model of solvation, 2 runs (2 atoms): 11 to 13 s each on 4 vCPUs (AMD EPYC).", "def2-TZVPD single points in PySCF, in four functionals in SMD water, and in ωB97M-V also in C-PCM and a vacuum, 10 runs (2 to 27 atoms): 5 to 887 s each on 4 vCPUs (AMD EPYC)."]}